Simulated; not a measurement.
{"material": "P4/mbm Nb₃Si₂(100) on Cmcm YSi(111)", "family": "joints between two conductors", "design": {"substrate": "YSi", "film": "Nb3Si2", "fit": 1}, "method": "One abrupt interface between two stoichiometric slabs in vacuum, at 0 K, with the film strained to the substrate. Indices are on the axes of each space group's standard setting. Each crystal was relaxed beforehand in r²SCAN+rVV10 in VASP. The learned potential PET-MAD ranked its faces and endings, and with D3 chose the arrangement, and but for magnetic metals and some other magnets set the film's thinning and inner displacements and each slab's far face, which DFT holds as they are. r²SCAN+rVV10 in our DFT code (PAW, 480 eV, dipole correction) relaxed up to 6 Å on each side of the interface, and the same atoms of each slab alone, for up to three pairs of endings. The values are those of the pair with the highest work of separation less the cost of its two cuts, which is the potential's less what the bare slabs gain in DFT.", "check_against_measurements": {"summary": "The works were compared with published values for 30 pairs. The 6 pairs of solid elements, whose values rest on estimated surface energies, were 0.27 J/m² off (root mean square), but the 24 of a metal on a carbide, nitride or boride, mostly measured as liquid drops and then raised by 28% (the median by which the solid metals' calculated surface energies exceed their liquids' measured surface tensions), were 1.3 J/m² too high on average, and their differences hardly beat predicting none (1.15 against 1.26 J/m²). The work functions of 41 faces, nearly all of elements, were 0.31 eV off, and 0.11 eV too low on average. Works between other compounds, and the distance, are unchecked. About a fifth of the library was added after this comparison: most of its magnets, ordered alloys and semimetals, every crystal of over 24 atoms, and those with Pr, Nd or a noble gas.", "properties": {"work of separation": {"bar": "missed, with an error in a change of 1.18 J/m², against a bar of 0.45 and 1.44 for predicting no change", "least_change_taken_as_resolved": "1.45 J/m²"}, "contact potential": {"bar": "missed, with an error in a change of 0.41 eV, against a bar of 0.30 and 0.82 for predicting no change", "least_change_taken_as_resolved": "0.45 eV"}}}, "warnings": ["Nothing tests how far the two crystals would react in time, or whether this interface could be grown. Other faces, endings or oxygen contents can give very different values."], "caution": "Some of these results are doubtful; see the notes after them.", "substrate": {"formula": "YSi", "space_group": "Cmcm", "lattice_lengths_A": [4.276, 10.526, 3.837], "face": "(111)", "cells_in_the_ending": 1, "outer_planes_before_relaxing": "YSi, YSi at 0.9 Å, YSi at 2.8 Å", "on_the_relaxed_bare_face": "each element's outermost atom lies at a depth of 0.0 Å for Si and 0.2 Å for Y", "bare_work_function_eV": 3.66}, "film": {"formula": "Nb3Si2", "space_group": "P4/mbm", "lattice_lengths_A": [6.72, 6.72, 3.497], "face": "(100)", "cells_in_the_ending": 1, "outer_planes_before_relaxing": "Nb, NbSi at 1.0 Å, NbSi at 2.4 Å", "on_the_relaxed_bare_face": "each element's outermost atom lies at a depth of 0.0 Å for Nb and 0.5 Å for Si", "note": "The lattice lengths are the unstrained crystal's, and the bare levels the strained film's.", "bare_work_function_eV": 3.43}, "fit": "4 cells of Nb₃Si₂(100) on 3 of YSi(111), with [001] along [11-2], in 94.0 Å² and 140 atoms; the film is strained by +2.1% and −2.1% in the plane and +0.1% along its normal", "values": {"work_of_separation_J_per_m2": 2.77, "shortest_distance_across_A": 2.41, "contact_potential_eV": -0.23}, "standard_errors": {}, "definitions": {"work_of_separation_J_per_m2": "The energy to part the interface into two relaxed slabs, with the film still strained.", "shortest_distance_across_A": "The shortest distance between an atom of the substrate and one of the film.", "contact_potential_eV": "The film's work function less the substrate's, on the bare faces that join."}, "search": ["the learned potential PET-MAD, with D3's dispersion, relaxed 48 placings of 3 pairs of endings, and has a work of separation of 2.91 J/m² for this one", "YSi ends, before relaxing and in one cell of its face, in YSi, YSi at 0.9 Å, YSi at 2.8 Å", "Nb₃Si₂ ends, before relaxing and in one cell of its face, in Nb, NbSi at 1.0 Å, NbSi at 2.4 Å"], "other_endings": ["in the same DFT with Nb₃Si₂ ending in NbSi, Nb at 1.2 Å, NbSi at 2.2 Å, which ranks 0.29 J/m² behind: contact potential +0.73 eV and work of separation 2.66 J/m², with a bare work function of 4.38 eV for Nb₃Si₂ and Si–Si nearest across (its joined cell's furthest atom, of Si, moved 0.42 Å)", "in the same DFT with Nb₃Si₂ ending in NbSi, NbSi at 1.5 Å, Nb at 2.5 Å, which ranks 0.70 J/m² behind: contact potential +0.74 eV and work of separation 2.08 J/m², with a bare work function of 4.40 eV for Nb₃Si₂ and Si–Si nearest across (its joined cell's furthest atom, of Y, moved 0.63 Å)"], "bonding": "shortest distance across 2.41 Å (Si–Si, the film's atom first); contacts within 1.17 times their covalent radii and 0.7 Å of both atoms' shortest: Si–Si 1.1 per nm² at 2.41 Å, Nb–Si 10.6 per nm² at 2.45–3.18 Å, Si–Y 7.4 per nm² at 2.83–3.40 Å, Nb–Y 10.6 per nm² at 3.01–3.52 Å", "structure": {"cell_A": [[-4.071, 5.515, 0.0], [-12.971, -5.515, 0.0], [0.0, 0.0, 40.32]], "symbols": "Si Y Y Si Si Y Y Si Si Y Y Si Si Y Y Si Si Y Y Si Si Y Y Si Si Y Y Si Si Y Y Si Si Y Y Si Si Y Y Si Si Y Y Si Si Y Y Si Si Y Y Si Si Y Y Si Si Y Y Si Si Nb Nb Si Nb Si Nb Nb Si Nb Si Nb Nb Si Nb Si Nb Nb Si Nb Si Nb Nb Si Nb Si Nb Nb Si Nb Si Nb Nb Si Nb Si Nb Nb Si Nb Si Nb Nb Si Nb Si Nb Nb Si Nb Si Nb Nb Si Nb Si Nb Nb Si Nb Si Nb Nb Si Nb Si Nb Nb Si Nb Si Nb Nb Si Nb Si Nb Nb Si Nb", "substrate_atoms": 60, "positions_from_the_learned_potential_A": [[-6.68, 2.18, 7.1], [-5.24, 4.8, 7.34], [-9.54, 1.49, 7.91], [-3.96, -1.49, 7.97], [-2.55, -0.58, 9.87], [-6.76, 1.99, 10.04], [-5.44, -1.4, 10.63], [-9.68, 1.18, 10.81], [-8.21, 2.05, 12.6], [-2.7, -0.89, 12.78], [-5.44, 1.24, 13.38], [-5.61, -1.7, 13.56], [-4.19, -0.8, 15.36], [-8.35, 1.76, 15.51], [-5.49, 3.92, 16.11], [-5.65, 0.94, 16.27], [-9.59, 1.88, 18.05], [-4.41, -0.8, 18.84], [-6.61, 1.87, 19.06], [-5.47, 4.59, 19.76], [-13.97, -3.34, 7.1], [-12.53, -0.72, 7.34], [-3.86, 1.49, 7.91], [-15.32, -1.49, 7.97], [-13.91, -0.58, 9.87], [-14.05, -3.53, 10.04], [-3.83, 4.12, 10.63], [-4.0, 1.18, 10.81], [-2.53, 2.05, 12.6], [-14.06, -0.89, 12.78], [-12.73, -4.27, 13.38], [-4.01, 3.82, 13.56], [-15.48, -0.81, 15.31], [-2.68, 1.76, 15.4], [-12.7, -1.61, 16.14], [-12.87, -4.57, 16.2], [-4.15, 1.91, 17.76], [-15.87, -1.06, 18.23], [-1.51, 1.46, 18.52], [-12.74, -1.91, 19.02], [-8.29, -3.34, 7.1], [-6.85, -0.72, 7.34], [-11.15, -4.03, 7.91], [-9.64, -1.49, 7.97], [-8.23, -0.58, 9.87], [-8.37, -3.53, 10.04], [-11.12, -1.4, 10.63], [-11.29, -4.34, 10.81], [-9.82, -3.46, 12.6], [-8.38, -0.89, 12.78], [-11.12, 1.24, 13.38], [-11.3, -1.7, 13.56], [-9.8, -0.84, 15.43], [-9.95, -3.78, 15.57], [-7.03, -1.65, 16.22], [-11.22, 0.91, 16.41], [-11.5, -3.7, 18.09], [-9.82, -1.03, 18.69], [-12.99, 0.93, 19.02], [-7.13, -2.31, 19.17], [-3.5, 2.02, 33.22], [-5.99, 2.29, 32.64], [-3.45, 4.21, 31.77], [-6.27, -0.07, 31.62], [-4.2, 1.49, 30.65], [-15.12, -2.47, 29.84], [-7.04, 1.49, 29.47], [-4.27, 3.59, 28.46], [-4.89, 0.96, 28.17], [-14.44, -1.95, 27.32], [-3.52, 2.03, 26.46], [-6.15, 2.17, 26.15], [-3.42, 4.24, 25.14], [-6.24, -0.03, 24.83], [-4.21, 1.48, 23.95], [-15.15, -2.5, 23.17], [-7.02, 1.52, 22.8], [-4.31, 3.52, 21.84], [-4.87, 0.96, 21.29], [-14.44, -1.9, 20.83], [-5.54, 4.78, 33.22], [-3.95, -0.46, 32.64], [-1.42, 1.46, 31.77], [-8.31, 2.69, 31.62], [-6.24, 4.25, 30.65], [-13.08, -5.22, 29.84], [-5.0, -1.26, 29.47], [-2.24, 0.83, 28.46], [-6.92, 3.72, 28.17], [-12.4, -4.71, 27.32], [-5.55, 4.79, 26.46], [-4.12, -0.58, 26.15], [-1.36, 1.48, 25.13], [-8.27, 2.73, 24.81], [-6.24, 4.25, 23.91], [-13.06, -5.25, 23.09], [-4.99, -1.21, 22.81], [-2.26, 0.77, 21.83], [-7.05, 3.67, 21.31], [-12.35, -4.61, 20.61], [-11.0, 0.64, 33.22], [-13.49, 0.92, 32.64], [-6.88, -2.68, 31.77], [-13.78, -1.45, 31.62], [-11.71, 0.11, 30.65], [-9.65, 1.67, 29.84], [-14.54, 0.11, 29.47], [-11.78, 2.21, 28.46], [-12.39, -0.42, 28.17], [-8.97, 2.18, 27.32], [-11.02, 0.65, 26.46], [-13.65, 0.8, 26.15], [-6.84, -2.64, 25.17], [-13.76, -1.4, 24.8], [-11.72, 0.13, 23.97], [-9.68, 1.72, 23.17], [-14.46, 0.19, 22.7], [-7.76, -3.29, 21.85], [-12.22, -0.5, 21.33], [-9.22, 2.03, 20.63], [-8.97, -2.11, 33.22], [-11.45, -1.84, 32.64], [-8.92, 0.08, 31.77], [-11.74, -4.2, 31.62], [-9.67, -2.64, 30.65], [-7.61, -1.09, 29.84], [-12.5, -2.64, 29.47], [-9.74, -0.55, 28.46], [-10.35, -3.17, 28.17], [-6.93, -0.57, 27.32], [-8.98, -2.11, 26.46], [-11.62, -1.96, 26.15], [-8.87, 0.13, 25.17], [-11.7, -4.21, 24.79], [-9.68, -2.65, 23.96], [-7.61, -1.12, 23.22], [-12.5, -2.63, 22.85], [-9.74, -0.53, 22.02], [-10.36, -3.0, 21.28], [-7.04, -0.5, 20.83]], "relaxed_positions_A": [[-6.68, 2.18, 7.1], [-5.24, 4.8, 7.34], [-9.54, 1.49, 7.91], [-3.96, -1.49, 7.97], [-2.55, -0.58, 9.87], [-6.76, 1.99, 10.04], [-5.44, -1.4, 10.63], [-9.68, 1.18, 10.81], [-8.21, 2.05, 12.6], [-2.7, -0.89, 12.78], [-5.44, 1.24, 13.38], [-5.61, -1.7, 13.56], [-4.17, -0.79, 15.38], [-8.34, 1.79, 15.5], [-5.48, 3.94, 16.13], [-5.63, 0.98, 16.29], [-9.6, 1.89, 18.05], [-4.42, -0.81, 18.82], [-6.63, 1.86, 19.07], [-5.47, 4.59, 19.8], [-13.97, -3.34, 7.1], [-12.53, -0.72, 7.34], [-3.86, 1.49, 7.91], [-15.32, -1.49, 7.97], [-13.91, -0.58, 9.87], [-14.05, -3.53, 10.04], [-3.83, 4.12, 10.63], [-4.0, 1.18, 10.81], [-2.53, 2.05, 12.6], [-14.06, -0.89, 12.78], [-12.73, -4.27, 13.38], [-4.01, 3.82, 13.56], [-15.49, -0.8, 15.32], [-2.69, 1.78, 15.41], [-12.69, -1.58, 16.15], [-12.88, -4.53, 16.21], [-4.14, 1.93, 17.84], [-15.9, -1.0, 18.23], [-1.49, 1.48, 18.57], [-12.72, -1.87, 19.05], [-8.29, -3.34, 7.1], [-6.85, -0.72, 7.34], [-11.15, -4.03, 7.91], [-9.64, -1.49, 7.97], [-8.23, -0.58, 9.87], [-8.37, -3.53, 10.04], [-11.12, -1.4, 10.63], [-11.29, -4.34, 10.81], [-9.82, -3.46, 12.6], [-8.38, -0.89, 12.78], [-11.12, 1.24, 13.38], [-11.3, -1.7, 13.56], [-9.8, -0.8, 15.43], [-9.95, -3.74, 15.58], [-7.01, -1.61, 16.22], [-11.24, 0.94, 16.39], [-11.5, -3.68, 18.09], [-9.82, -1.02, 18.6], [-12.94, 0.95, 19.06], [-7.1, -2.26, 19.14], [-3.52, 2.04, 33.3], [-6.0, 2.31, 32.71], [-3.47, 4.23, 31.85], [-6.29, -0.05, 31.69], [-4.22, 1.51, 30.73], [-15.13, -2.45, 29.91], [-7.05, 1.51, 29.55], [-4.29, 3.6, 28.54], [-4.9, 0.98, 28.24], [-14.45, -1.94, 27.39], [-3.53, 2.04, 26.54], [-6.17, 2.19, 26.23], [-3.43, 4.27, 25.21], [-6.25, -0.01, 24.88], [-4.23, 1.48, 24.0], [-15.17, -2.5, 23.21], [-7.04, 1.51, 22.85], [-4.36, 3.52, 21.92], [-4.89, 0.95, 21.32], [-14.48, -1.83, 20.84], [-5.55, 4.79, 33.3], [-3.97, -0.45, 32.71], [-1.43, 1.47, 31.85], [-8.32, 2.7, 31.69], [-6.26, 4.26, 30.73], [-13.1, -5.21, 29.91], [-5.02, -1.25, 29.55], [-2.25, 0.84, 28.54], [-6.94, 3.73, 28.24], [-12.42, -4.7, 27.39], [-5.57, 4.8, 26.54], [-4.13, -0.57, 26.23], [-1.38, 1.5, 25.2], [-8.28, 2.75, 24.87], [-6.25, 4.26, 23.95], [-13.09, -5.24, 23.14], [-5.03, -1.22, 22.87], [-2.31, 0.74, 21.91], [-7.08, 3.66, 21.33], [-12.35, -4.6, 20.65], [-11.02, 0.66, 33.3], [-13.51, 0.93, 32.71], [-6.9, -2.67, 31.85], [-13.79, -1.43, 31.69], [-11.72, 0.13, 30.73], [-9.66, 1.68, 29.91], [-14.56, 0.13, 29.55], [-11.79, 2.22, 28.54], [-12.4, -0.4, 28.24], [-8.98, 2.2, 27.39], [-11.03, 0.67, 26.54], [-13.67, 0.81, 26.23], [-6.84, -2.62, 25.26], [-13.77, -1.39, 24.86], [-11.73, 0.15, 24.02], [-9.69, 1.72, 23.23], [-14.52, 0.18, 22.78], [-7.77, -3.27, 21.96], [-12.29, -0.47, 21.41], [-9.25, 2.04, 20.67], [-8.98, -2.1, 33.3], [-11.47, -1.83, 32.71], [-8.93, 0.09, 31.85], [-11.76, -4.19, 31.69], [-9.69, -2.63, 30.73], [-7.63, -1.07, 29.91], [-12.52, -2.63, 29.55], [-9.76, -0.54, 28.54], [-10.37, -3.16, 28.24], [-6.95, -0.56, 27.39], [-9.0, -2.09, 26.54], [-11.63, -1.95, 26.23], [-8.88, 0.16, 25.26], [-11.72, -4.18, 24.86], [-9.69, -2.63, 24.01], [-7.65, -1.09, 23.29], [-12.53, -2.63, 22.9], [-9.79, -0.52, 22.08], [-10.38, -2.99, 21.32], [-7.09, -0.52, 20.87]], "largest_force_eV_per_A": 0.079}, "notes_on_the_results": {"warnings": ["The joined cell has rearranged, moving an atom of Si in YSi by 1.2 Å, and another search could end elsewhere.", "The crystals have begun to react or mix, and the values include that. These atoms have lost at least half of their shortest bonds to their own crystal, and are bonded to the other: 1 Si of YSi (from Si to Si)."]}, "run_times": ["structure search with the learned potential PET-MAD and D3 (140 atoms): 180 s on 16 vCPUs (Intel Xeon).", "r²SCAN+rVV10 relaxation of a slab in our DFT code, 7 runs (60 to 140 atoms): 51 to 513 s each on 16 vCPUs (AMD EPYC, Intel Xeon).", "r²SCAN+rVV10 single point of a slab in our DFT code, 7 runs (60 to 140 atoms): 28 to 211 s each on 16 vCPUs (AMD EPYC)."]}